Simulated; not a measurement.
{"series": "K through openings in graphene", "what_changes": "the opening", "about": "These values are gathered from the members' own records, and the series may have further members that aren't given here. A pair of members is compared in the methods that have both. The methods disagree on it if two put it in opposite orders, each by more than any stated margin, and it's otherwise too close to tell if one is within that margin. Signs are counted likewise. A percentage is null where the mean size is within the margin. Agreement between methods doesn't show that they're right.", "quantities": [{"quantity": "the barrier for one neutral atom to pass through, from where it lands on the upper face (0 where it falls into the opening; a low one can hide a deep trap, as it leaves out the energy to get away), in eV", "methods_and_checks": ["Plane-wave PAW DFT in our DFT code, on a neutral, free-standing sheet. r²SCAN+rVV10 (in TaS₂ and NbS₂, rev-vdW-DF2) relaxed the minima and paths, which the learned potential PET-MAD-S 1.6 proposed, and the other functionals are single points at its structures. The barriers are unchecked, as we found no measured one for a metal's passage through a known opening. Against related measurements, mostly on supported sheets or bulk crystals, r²SCAN+rVV10 missed two of our marks. Taking a top under the free atom's energy plus 0.3 eV as passable, it gave 4 of 5 reported outcomes (3 of them inferred with DFT's help), but not the only one that was blocked, Au at bilayer silica. For K on graphene it gave a binding 46% (0.46 eV) stronger, and a height just over 7% lower, than those on graphite, against marks of 25% and 7%. It met our marks on 6 bond lengths in graphene's holes (1.2% off on average; 4 are EXAFS fits of N-doped carbon powders) and on adatoms' sites and magnetism (5 of 6 right, but not Co's site). The search can miss a lower path or minimum. A second one, with other random starts and twice the effort, moved 5 of 58 random cases' barriers by over 0.1 eV: one down by 0.4 eV (53%), and four up by 8 to 14%. Another learned potential led DFT to a barrier over 0.1 eV lower in 2 of 27 (by 4 to 5%), and to such a deeper minimum in 1 of 28 (by 7% of its binding). Cells about twice as large moved 10 barriers by 0.05 eV on average (1.5% of their mean, but 45% of the smallest), and their binding energies by up to 7%, though the cases that depend most on the k-mesh weren't among them. In 4 cases VASP, on the same structures, differed by up to 0.02 eV in the barrier (at most 8%) and up to 0.13 eV in the binding energy (29% of that one)."], "members": [{"member": "a 21.8° tilt boundary of pentagons and heptagons", "r²SCAN+rVV10": 13.76, "HSE06+rVV10": 14.33, "rev-vdW-DF2": 13.15, "RPBE": 13.01}, {"member": "a Stone–Wales defect", "r²SCAN+rVV10": 11.85, "HSE06+rVV10": 12.35, "rev-vdW-DF2": 11.8, "RPBE": 11.94}, {"member": "no defect", "note": "In r²SCAN+rVV10 the cell's moment is 0 μB at the upper landing and 3 at the top, so the barrier assumes that the spin changes freely on the way.", "r²SCAN+rVV10": 16.15, "HSE06+rVV10": 16.91, "rev-vdW-DF2": 15.59, "RPBE": 15.23}, {"member": "a single C vacancy", "r²SCAN+rVV10": 8.77, "HSE06+rVV10": 9.03, "rev-vdW-DF2": 8.59, "RPBE": 8.76}, {"member": "a single C vacancy whose 3 rim atoms are replaced by N", "note": "In r²SCAN+rVV10 the cell's moment is 0 μB at the upper landing and 2 at the top, so the barrier assumes that the spin changes freely on the way.", "r²SCAN+rVV10": 8.23, "HSE06+rVV10": 8.61, "rev-vdW-DF2": 8.13, "RPBE": 7.89}, {"member": "a divacancy", "r²SCAN+rVV10": 6.88, "HSE06+rVV10": 7.23, "rev-vdW-DF2": 7.14, "RPBE": 7.44}, {"member": "a divacancy rebuilt as three pentagons and three heptagons", "r²SCAN+rVV10": 11.99, "HSE06+rVV10": 12.34, "rev-vdW-DF2": 11.89, "RPBE": 11.93}, {"member": "a divacancy whose 4 rim atoms are replaced by N", "r²SCAN+rVV10": 4.33, "HSE06+rVV10": 4.38, "rev-vdW-DF2": 4.03, "RPBE": 4.09}, {"member": "a divacancy whose 4 rim atoms are replaced by N and O in turn", "note": "The top is a crossing of two electronic states, and not a smooth saddle. Other functionals would put that crossing elsewhere, so their single points there are probably too low.", "r²SCAN+rVV10": 4.14, "HSE06+rVV10": 4.16, "rev-vdW-DF2": 3.89, "RPBE": 3.99}, {"member": "a divacancy whose 4 rim atoms are replaced by O", "r²SCAN+rVV10": 3.5, "HSE06+rVV10": 3.52, "rev-vdW-DF2": 3.3, "RPBE": 3.43}, {"member": "a divacancy whose 4 rim atoms each carry one H", "r²SCAN+rVV10": 4.7, "HSE06+rVV10": 4.81, "rev-vdW-DF2": 4.33, "RPBE": 4.28}, {"member": "a trivacancy", "r²SCAN+rVV10": 4.42, "HSE06+rVV10": 4.61, "rev-vdW-DF2": 4.33, "RPBE": 4.8}, {"member": "a four-atom hole (one C and its three neighbours)", "r²SCAN+rVV10": 3.09, "HSE06+rVV10": 3.17, "rev-vdW-DF2": 3.19, "RPBE": 3.73}, {"member": "a four-atom hole (one C and its three neighbours) whose 6 rim atoms each carry one H", "r²SCAN+rVV10": 1.45, "HSE06+rVV10": 1.53, "rev-vdW-DF2": 1.37, "RPBE": 1.45}, {"member": "a six-atom hole (one ring)", "note": "In r²SCAN+rVV10 the opening holds the atom 1.6 eV more tightly than the perfect sheet does, so getting away costs more than passing.", "r²SCAN+rVV10": 0.09, "HSE06+rVV10": 0.07, "rev-vdW-DF2": 0.13, "RPBE": 0.19}, {"member": "a six-atom hole (one ring) whose 6 rim atoms are replaced by N", "note": "From above the atom relaxes as far as it does from below, so no barrier was found on the way in. What holds it back is the depth of its minimum. In r²SCAN+rVV10 the opening holds the atom 3.4 eV more tightly than the perfect sheet does, so getting away costs more than passing.", "r²SCAN+rVV10": 0.0}, {"member": "a six-atom hole (one ring) whose 6 rim atoms are replaced by O", "note": "From above the atom relaxes as far as it does from below, so no barrier was found on the way in. What holds it back is the depth of its minimum. In r²SCAN+rVV10 the opening holds the atom 1.0 eV more tightly than the perfect sheet does, so getting away costs more than passing.", "r²SCAN+rVV10": 0.0}, {"member": "a six-atom hole (one ring) whose 6 rim atoms each carry one F", "r²SCAN+rVV10": 2.0, "HSE06+rVV10": 2.05, "rev-vdW-DF2": 1.85, "RPBE": 1.96}, {"member": "a six-atom hole (one ring) whose 6 rim atoms each carry one H", "r²SCAN+rVV10": 1.89, "HSE06+rVV10": 2.03, "rev-vdW-DF2": 1.75, "RPBE": 1.74}], "agreement": {"margin": 0.1, "all methods": {"on_each_member's_sign": {"agree": 16, "disagree": 0, "too_close_to_tell": 1}, "on_each_pair's_order": {"agree": 130, "disagree": 2, "too_close_to_tell": 4}}, "HSE06+rVV10 against r²SCAN+rVV10": {"on_each_member's_sign": {"agree": 16, "disagree": 0, "too_close_to_tell": 1}, "on_each_pair's_order": {"agree": 133, "disagree": 0, "too_close_to_tell": 3}, "mean_difference": 0.229, "mean_absolute_difference_as_percent_of_the_mean_size": 3.7, "mean_absolute_difference_in_changes_between_members_as_percent_of_their_mean_size": 4.6}, "rev-vdW-DF2 against r²SCAN+rVV10": {"on_each_member's_sign": {"agree": 16, "disagree": 0, "too_close_to_tell": 1}, "on_each_pair's_order": {"agree": 132, "disagree": 0, "too_close_to_tell": 4}, "mean_difference": -0.164, "mean_absolute_difference_as_percent_of_the_mean_size": 3.3, "mean_absolute_difference_in_changes_between_members_as_percent_of_their_mean_size": 4.5}, "RPBE against r²SCAN+rVV10": {"on_each_member's_sign": {"agree": 16, "disagree": 0, "too_close_to_tell": 1}, "on_each_pair's_order": {"agree": 131, "disagree": 2, "too_close_to_tell": 3}, "mean_difference": -0.0812, "mean_absolute_difference_as_percent_of_the_mean_size": 4.6, "mean_absolute_difference_in_changes_between_members_as_percent_of_their_mean_size": 8.4}}}, {"quantity": "the atom's binding energy in the deepest minimum that was found at the opening with the sheet's atoms in their places, from the free atom (positive where it binds), in eV", "methods_and_checks": ["Plane-wave PAW DFT in our DFT code, on a neutral, free-standing sheet. r²SCAN+rVV10 (in TaS₂ and NbS₂, rev-vdW-DF2) relaxed the minima and paths, which the learned potential PET-MAD-S 1.6 proposed, and the other functionals are single points at its structures. The barriers are unchecked, as we found no measured one for a metal's passage through a known opening. Against related measurements, mostly on supported sheets or bulk crystals, r²SCAN+rVV10 missed two of our marks. Taking a top under the free atom's energy plus 0.3 eV as passable, it gave 4 of 5 reported outcomes (3 of them inferred with DFT's help), but not the only one that was blocked, Au at bilayer silica. For K on graphene it gave a binding 46% (0.46 eV) stronger, and a height just over 7% lower, than those on graphite, against marks of 25% and 7%. It met our marks on 6 bond lengths in graphene's holes (1.2% off on average; 4 are EXAFS fits of N-doped carbon powders) and on adatoms' sites and magnetism (5 of 6 right, but not Co's site). The search can miss a lower path or minimum. A second one, with other random starts and twice the effort, moved 5 of 58 random cases' barriers by over 0.1 eV: one down by 0.4 eV (53%), and four up by 8 to 14%. Another learned potential led DFT to a barrier over 0.1 eV lower in 2 of 27 (by 4 to 5%), and to such a deeper minimum in 1 of 28 (by 7% of its binding). Cells about twice as large moved 10 barriers by 0.05 eV on average (1.5% of their mean, but 45% of the smallest), and their binding energies by up to 7%, though the cases that depend most on the k-mesh weren't among them. In 4 cases VASP, on the same structures, differed by up to 0.02 eV in the barrier (at most 8%) and up to 0.13 eV in the binding energy (29% of that one)."], "members": [{"member": "a 21.8° tilt boundary of pentagons and heptagons", "r²SCAN+rVV10": 1.93, "HSE06+rVV10": 1.85, "rev-vdW-DF2": 1.68, "RPBE": 1.32}, {"member": "a Stone–Wales defect", "r²SCAN+rVV10": 1.84, "HSE06+rVV10": 1.71, "rev-vdW-DF2": 1.67, "RPBE": 1.32}, {"member": "no defect", "r²SCAN+rVV10": 1.46, "HSE06+rVV10": 1.33, "rev-vdW-DF2": 1.25, "RPBE": 0.89}, {"member": "a single C vacancy", "r²SCAN+rVV10": 2.53, "HSE06+rVV10": 2.54, "rev-vdW-DF2": 2.36, "RPBE": 2.02}, {"member": "a single C vacancy whose 3 rim atoms are replaced by N", "r²SCAN+rVV10": 3.49, "HSE06+rVV10": 3.47, "rev-vdW-DF2": 3.25, "RPBE": 2.78}, {"member": "a divacancy", "r²SCAN+rVV10": 2.42, "HSE06+rVV10": 2.35, "rev-vdW-DF2": 2.17, "RPBE": 1.81}, {"member": "a divacancy rebuilt as three pentagons and three heptagons", "r²SCAN+rVV10": 2.66, "HSE06+rVV10": 2.68, "rev-vdW-DF2": 2.37, "RPBE": 2.0}, {"member": "a divacancy whose 4 rim atoms are replaced by N", "r²SCAN+rVV10": 3.44, "HSE06+rVV10": 3.33, "rev-vdW-DF2": 3.16, "RPBE": 2.63}, {"member": "a divacancy whose 4 rim atoms are replaced by N and O in turn", "note": "The top is a crossing of two electronic states, and not a smooth saddle. Other functionals would put that crossing elsewhere, so their single points there are probably too low.", "r²SCAN+rVV10": 2.72, "HSE06+rVV10": 2.62, "rev-vdW-DF2": 2.46, "RPBE": 1.94}, {"member": "a divacancy whose 4 rim atoms are replaced by O", "r²SCAN+rVV10": 2.01, "HSE06+rVV10": 1.9, "rev-vdW-DF2": 1.75, "RPBE": 1.22}, {"member": "a divacancy whose 4 rim atoms each carry one H", "r²SCAN+rVV10": 1.57, "HSE06+rVV10": 1.46, "rev-vdW-DF2": 1.36, "RPBE": 0.99}, {"member": "a trivacancy", "r²SCAN+rVV10": 2.81, "HSE06+rVV10": 2.78, "rev-vdW-DF2": 2.51, "RPBE": 2.12}, {"member": "a four-atom hole (one C and its three neighbours)", "r²SCAN+rVV10": 3.09, "HSE06+rVV10": 3.07, "rev-vdW-DF2": 2.8, "RPBE": 2.4}, {"member": "a four-atom hole (one C and its three neighbours) whose 6 rim atoms each carry one H", "r²SCAN+rVV10": 1.92, "HSE06+rVV10": 1.84, "rev-vdW-DF2": 1.83, "RPBE": 1.46}, {"member": "a six-atom hole (one ring)", "r²SCAN+rVV10": 3.1, "HSE06+rVV10": 3.1, "rev-vdW-DF2": 3.34, "RPBE": 2.86}, {"member": "a six-atom hole (one ring) whose 6 rim atoms are replaced by N", "r²SCAN+rVV10": 4.88, "HSE06+rVV10": 4.7, "rev-vdW-DF2": 4.62, "RPBE": 4.1}, {"member": "a six-atom hole (one ring) whose 6 rim atoms are replaced by O", "r²SCAN+rVV10": 2.48, "HSE06+rVV10": 2.31, "rev-vdW-DF2": 2.26, "RPBE": 1.76}, {"member": "a six-atom hole (one ring) whose 6 rim atoms each carry one F", "r²SCAN+rVV10": 1.81, "HSE06+rVV10": 1.62, "rev-vdW-DF2": 1.59, "RPBE": 1.17}, {"member": "a six-atom hole (one ring) whose 6 rim atoms each carry one H", "r²SCAN+rVV10": 1.39, "HSE06+rVV10": 1.23, "rev-vdW-DF2": 1.19, "RPBE": 0.85}], "agreement": {"margin": 0.1, "all methods": {"on_each_member's_sign": {"agree": 19, "disagree": 0}, "on_each_pair's_order": {"agree": 148, "disagree": 1, "too_close_to_tell": 22}}, "HSE06+rVV10 against r²SCAN+rVV10": {"on_each_member's_sign": {"agree": 19, "disagree": 0}, "on_each_pair's_order": {"agree": 156, "disagree": 0, "too_close_to_tell": 15}, "mean_difference": -0.0874, "mean_absolute_difference_as_percent_of_the_mean_size": 3.6, "mean_absolute_difference_in_changes_between_members_as_percent_of_their_mean_size": 8.0}, "rev-vdW-DF2 against r²SCAN+rVV10": {"on_each_member's_sign": {"agree": 19, "disagree": 0}, "on_each_pair's_order": {"agree": 152, "disagree": 1, "too_close_to_tell": 18}, "mean_difference": -0.207, "mean_absolute_difference_as_percent_of_the_mean_size": 9.3, "mean_absolute_difference_in_changes_between_members_as_percent_of_their_mean_size": 10.6}, "RPBE against r²SCAN+rVV10": {"on_each_member's_sign": {"agree": 19, "disagree": 0}, "on_each_pair's_order": {"agree": 150, "disagree": 1, "too_close_to_tell": 20}, "mean_difference": -0.627, "mean_absolute_difference_as_percent_of_the_mean_size": 25.0, "mean_absolute_difference_in_changes_between_members_as_percent_of_their_mean_size": 16.1}}}]}